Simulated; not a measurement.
{"formula": "Sr2GaUO6", "space_group": "P2_1/c", "property": "magnetic ordering temperature, exchange couplings and magnons", "method": {"name": "r²SCAN+U (U = 1 eV on uranium) fit to collinear orders' energies, with a classical Monte Carlo", "program": "The DFT code and UppASD 6.0.2", "known_error": "Our tests had too few crystals with such spins to give its error."}, "notes": ["These values belong to the calculated collinear order, which may well not be the real one, and another order would have others.", "The couplings are from the energies of collinear orders, with the relaxed crystal held. 17 runs were made, in cells of up to 40 atoms. The k-meshes have 16 to 36 points.", "The Curie–Weiss temperature is much rougher than an ordering temperature, and can have the wrong sign where couplings compete.", "With the same couplings, quantum spins S would have mean-field and Curie–Weiss temperatures (S + 1)/S times as large as these classical ones.", "With a U the couplings and magnons may still be too strong. Classical spins order too low, which can hide that in the temperature.", "The remaining notes are on the crystal's structure and ground state.", "The ground state's moments on uranium are the spins alone, without the orbital moments that spin–orbit coupling brings. The real moments on uranium, and their order, may be quite different, or they may vanish.", "In our tests on UO₂, CeO₂ and CeF₃, the gap in r²SCAN+U was about 1 to 3 eV too narrow (against the measured gaps in Chen and Kaltsoyannis, J. Phys. Chem. C 126, 11426, 2022; Lukens et al., Chemical Science, 2023; and Itoh et al., Journal of Luminescence, 2009).", "With spin–orbit coupling a gap in r²SCAN+U is usually too narrow, so it needn't be nearer the real one than the gap without.", "r²SCAN+U can choose the wrong magnetic order, or give one to a crystal that really has none."], "caution": "Some of these results are doubtful; see the notes after them.", "structure": {"cell": {"a": 5.77, "b": 5.77, "c": 9.958, "beta": 125.14}, "sites": [["Sr", "4e", 0.2427, 0.0245, 0.7486], ["Ga", "2a", 0, 0, 0], ["U", "2d", 0.5, 0, 0.5], ["O", "4e", 0.1774, 0.2287, 0.4659], ["O", "4e", 0.2353, 0.7129, 0.4654], ["O", "4e", 0.3067, 0.0118, 0.2413]], "relaxed_in": "r²SCAN+U (U = 1 eV on uranium)", "starting_structure": "a calculated one from the Alexandria database"}, "values": {"neel_temperature_K": null}, "ground_state": {"method": "r²SCAN+U", "program": "dft", "energy_above_hull_meV_per_atom": 9, "magnetic_order": "antiferromagnetic"}, "notes_on_the_results": {"notes": ["Because of the f moments of U, none of the figures below is given as a value.", "They are fitted to E = −Σ J e·e over pairs of unit vectors, so a positive J favours parallel spins. There are 6 couplings, out to 8.2 Å, which take in those of longer bonds. The fit has no separate term for one bond within that reach, at 8.16 Å, so its coupling is either missing or taken in by others. The fit misses the energies by 0.00 meV per spin, where those energies span 0.76 meV per spin. The spins are U 1.0 μB, by the orders' net moments. Spin–orbit coupling is left out, and the functional describes the f moments of U badly, so what follows may be far from the truth.", "The chief couplings in meV, each with the first atom's number of such neighbours and how their spins lie: U–U −0.09 (4 at 5.75 Å, opposed), −0.12 (2 at 5.77 Å, parallel), −0.09 (4 at 5.77 Å, opposed), −0.08 (2 at 5.77 Å, parallel), 0.00 (2 at 8.14 Å, parallel), +0.01 (2 at 8.16 Å, parallel).", "All of one atom's couplings add up to: U +0.34 meV. In such a sum each counts as positive where it favours this order. In the model, parallel spins lie 0.72 meV per spin above this order, with the structure held.", "Cooled in UppASD, the model ends in another collinear order, 0.04 meV per spin below this order. That gain is 19.1% of the cooled state's energy. In that state the U–U pairs at 5.77 Å that are parallel in this order have a mean cosine of −1.00, and the U–U pairs at 5.77 Å that are opposed in this order have a mean cosine of 0.00.", "In a classical Monte Carlo (UppASD) the cooled state orders at 0.70 K, against 1.6 K in mean field. That state isn't the collinear order that was calculated. The Curie–Weiss temperature is −4.3 K for these classical spins."]}, "run_times": {"this_property": ["r²SCAN+U single point, 16 runs (spin-polarised): from 17 s (20 atoms, 36 k-points) to 71 s (40 atoms, 16 k-points) on 16 vCPUs, summing to 12 min.", "r²SCAN+U single point (20 atoms, 36 k-points, spin-polarised): 68 s on 4 vCPUs (Intel Xeon).", "UppASD, classical Heisenberg Monte Carlo temperature scan with the model's ground state (2 spins and 16 couplings per cell, supercells of some thousands of spins): 25 s on 16 vCPUs (Intel Xeon).", "Together these used 3.5 vCPU-hours."]}}